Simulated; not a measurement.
{"series": "W(CH3NCH2)*, on the clean faces of conductors", "what_changes": "the face", "about": "These values are gathered from the members' own records, and the series may have further members that aren't given here. A pair of members is compared in the methods that have both. The methods disagree on it if two put it in opposite orders, each by more than any stated margin, and it's otherwise too close to tell if one is within that margin. Signs are counted likewise. A percentage is null where the mean size is within the margin. Agreement between methods doesn't show that they're right.", "quantities": [{"quantity": "the energy of W(solid) + 2 CH4(g) + NH3(g) → W(CH3NCH2)* + 3 H2(g), in eV", "methods_and_checks": ["Plane-wave PAW DFT. rev-vdW-DF2 made the structures and vibrations, from starts that learned potentials proposed, and r²SCAN+rVV10, optB88-vdW and RPBE are single points on those structures. optB88-vdW is close kin to rev-vdW-DF2, so their agreement shows little, and RPBE has no dispersion, so it binds large fragments too weakly. A star marks what is adsorbed. Each fragment is alone in its cell on a clean face, where a film that grows is crowded and rough. Energies are electronic, with no zero-point energy unless they say so. Against 9 binding energies of H, O and small molecules on Ru, Rh and Ir, derived from measurements, the mean absolute error was 0.33 eV (29% of the mean size) in rev-vdW-DF2, 0.49 (43%) in r²SCAN+rVV10, 0.33 (29%) in optB88-vdW and 0.29 (25%) in RPBE. In rev-vdW-DF2, all of them were too strong. RPBE's error is mostly that of NH₃ and two alkanes, which it binds too weakly or not at all. In rev-vdW-DF2, 7 differences between them of over 0.2 eV (0.61 on average) were 25% off, and 100% had the right sign. So rev-vdW-DF2 missed our pass mark (0.2 eV and 25%, with differences under 50% off and 85% right in sign). Trends between faces are barely tested. No measured case had a halogen, a precursor or a large ligand, or was on Mo or a compound. In all 26 whole reactions that were checked against tabulated enthalpies (of metal halides, carbonyls and RuO₄), all four methods put the way from the gaseous precursor to the film too far uphill, by a mean 1.6 to 1.9 eV a molecule (47% to 57% of the mean size). Their spread doesn't show this error, and how it's shared among the steps is unknown."], "members": [{"member": "W(110)", "rev-vdW-DF2": 1.89, "r²SCAN+rVV10": 2.04, "optB88-vdW": 1.88, "RPBE": 3.11}, {"member": "tetragonal WSi₂(112)", "rev-vdW-DF2": 1.83, "r²SCAN+rVV10": 2.04, "optB88-vdW": 1.77, "RPBE": 2.52}], "agreement": {"margin": 0.05, "all methods but RPBE": {"on_each_member's_sign": {"agree": 2, "disagree": 0}, "on_each_pair's_order": {"agree": 0, "disagree": 0, "too_close_to_tell": 1}}, "all methods": {"on_each_member's_sign": {"agree": 2, "disagree": 0}, "on_each_pair's_order": {"agree": 0, "disagree": 0, "too_close_to_tell": 1}}, "r²SCAN+rVV10 against rev-vdW-DF2": {"on_each_member's_sign": {"agree": 2, "disagree": 0}, "on_each_pair's_order": {"agree": 0, "disagree": 0, "too_close_to_tell": 1}, "mean_difference": 0.18, "mean_absolute_difference_as_percent_of_the_mean_size": 9.7, "mean_absolute_difference_in_changes_between_members_as_percent_of_their_mean_size": 100.0}, "optB88-vdW against rev-vdW-DF2": {"on_each_member's_sign": {"agree": 2, "disagree": 0}, "on_each_pair's_order": {"agree": 1, "disagree": 0}, "mean_difference": -0.035, "mean_absolute_difference_as_percent_of_the_mean_size": 1.9, "mean_absolute_difference_in_changes_between_members_as_percent_of_their_mean_size": 83.3}, "RPBE against rev-vdW-DF2": {"on_each_member's_sign": {"agree": 2, "disagree": 0}, "on_each_pair's_order": {"agree": 1, "disagree": 0}, "mean_difference": 0.955, "mean_absolute_difference_as_percent_of_the_mean_size": 51.3, "mean_absolute_difference_in_changes_between_members_as_percent_of_their_mean_size": 883.3}}}]}